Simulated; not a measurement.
{"formula": "GaUCl6", "space_group": "C2/m", "property": "altermagnetism and spin splitting", "method": {"name": "r²SCAN+rVV10", "program": "dft", "known_error": "Its classing of a given order agreed with a second analysis for all 137 antiferromagnets in our tests, so it is as sure as the calculated order and structure."}, "notes": ["These values belong to the calculated collinear order, which may well not be the real one, and another order would have others.", "The values leave out spin–orbit coupling.", "The remaining notes are on the crystal's structure and ground state.", "A partly filled 5f shell has several states in r²SCAN, and a calculation can end in one that is up to 0.1 eV per atom above the lowest, with another gap and another ranking of the magnetic orders. In our tests against measurement, r²SCAN bound uranium's fluorides and chlorides too strongly, by 0.06 to 0.24 eV per atom, and most at its highest valences.", "The moments on uranium are the spins alone, without the orbital moment, which opposes the spin and is usually as large or larger. The real moments on uranium, and their order, may be quite different, or they may vanish.", "r²SCAN puts the filled 5f levels of uranium too high and the empty ones too low, so the real gap may be much wider than r²SCAN's, as it was by 1.5 to 2 eV in our tests of three dioxides.", "With spin–orbit coupling a gap in r²SCAN+rVV10 is usually too narrow, so it needn't be nearer the real one than the gap without.", "r²SCAN+rVV10 can choose the wrong magnetic order, or give one to a crystal that really has none."], "values": {"is_altermagnet": false, "largest_spin_moment_within_a_sphere_μB": 1.12}, "structure": {"cell": {"a": 6.938, "b": 10.63, "c": 6.663, "beta": 104.55}, "sites": [["Ga", "2a", 0, 0, 0], ["U", "2d", 0, 0.5, 0.5], ["Cl", "4i", 0.2397, 0, 0.7054], ["Cl", "8j", 0.1996, 0.336, 0.7419]], "relaxed_in": "r²SCAN+rVV10", "starting_structure": "a calculated one from the Alexandria database"}, "ground_state": {"method": "r²SCAN+rVV10", "program": "dft", "energy_above_hull_meV_per_atom": 160, "magnetic_order": "antiferromagnetic"}, "notes_on_the_results": {"notes": ["In the calculated order, spins are opposed in half of the U–U pairs at 6.35 Å and in none at 6.66 Å. The real crystal's pattern can be another.", "It isn't an altermagnet, since a translation takes one spin's atoms to the other's, which makes the two spins' bands the same at every k-point. None of the orders that were searched is one."]}}